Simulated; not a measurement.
{"formula": "Th3BSe2", "space_group": "C2/m", "property": "optical response and colour of a metal", "method": {"name": "r²SCAN+rVV10", "program": "dft", "known_error": "In our tests on 21 metals, its reflectance near 633 nm missed the measured one by 4 percentage points in the median, but by 19 to 28 in copper, TiN and AuAl₂, and in an earlier test by 38 in VN."}, "notes": ["The spectrum is that of independent particles, without local fields or spin–orbit coupling. The free electrons' damping isn't calculated, but taken as 0.1 eV. The transitions between bands are smeared by 0.1 eV, and their lifetimes, which would smooth peaks and dips, are left out.", "A reflectance is a flat surface's at normal incidence, and the colour is that of its mirror reflection in daylight. They and ε are means over polarisations. The film is free-standing and has that mean ε, and the sunlight is AM1.5G. The sphere is far smaller than the wavelength, and a value for a range is a mean over photon energy.", "The lowest plasmon is taken as the first energy at which ε₁ rises through zero with an ε₂ under 2, or under 5 if that zero is sharp. The strongest peak of energy loss can lie far higher. Over 8 eV ε₁ often grazes zero, so the plasmon can be many eV wide, and another zero could have counted. Its energy hasn't been tested against measurement."], "values": {"unscreened_plasma_energy_of_free_electrons_eV": 3.01, "least_unscreened_plasma_energy_over_polarisations_eV": 2.06, "polarisation_of_plasmon_and_onset": "in the direction in which the crystal conducts best", "lowest_plasmon_eV": 13.53, "interband_onset_eV": null, "reflectance_percent": {"450 nm": 29, "550 nm": 34, "633 nm": 34, "650 nm": 34}, "permittivity_at_633_nm": {"ε1": 2.2, "ε2": 8.1}, "interband_ε2": {"0.5 eV": 59, "0.75 eV": 46, "1 eV": 29, "1.25 eV": 13, "1.5 eV": 8.0, "2 eV": 8.1, "3 eV": 7.1, "5 eV": 8.6}, "colour_CIELAB": {"L*": 65, "a*": -2, "b*": 6, "C*": 6}, "sunlight_absorbed_by_an_opaque_piece_percent": 51, "daylight_through_a_10_nm_film_percent": 47, "width_of_hyperbolic_range_eV": 0.0, "absorption_of_a_small_sphere_in_water_um2_per_um3": {"400 to 700 nm": 20, "700 to 1350 nm": 12}, "mean_interband_ε2_from_800_to_2500_nm": 29}, "structure": {"cell": {"a": 7.086, "b": 12.287, "c": 7.306, "beta": 108.9}, "sites": [["Th", "4i", 0.286, 0, 0.7863], ["Th", "8j", 0.2493, 0.3211, 0.784], ["B", "4g", 0, 0.333, 0], ["Se", "2a", 0, 0, 0], ["Se", "2d", 0, 0.5, 0.5], ["Se", "4h", 0, 0.16, 0.5]], "relaxed_in": "r²SCAN+rVV10", "starting_structure": "a calculated one from the Alexandria database"}, "ground_state": {"method": "r²SCAN+rVV10", "program": "dft", "energy_above_hull_meV_per_atom": 0, "magnetic_order": "none"}, "notes_on_the_results": {"notes": ["The free electrons' plasma energy is 3.01 eV (3.4 along a, 3.4 along b and 2.1 perpendicular to the ab plane). The plasmon is given for light polarised in the direction in which the crystal conducts best. That polarisation's ε₁ first rises through zero at 1.74 eV, but with an ε₂ of 6.6 that is too damped to count as a plasmon. The lowest zero that is sharp, or has little loss, is the plasmon at 13.53 eV.", "Up to 8 eV, the mean ε₂ of the transitions between bands has a local peak of 12 at 5.7 eV. For light polarised in the direction in which the crystal conducts best, the ε₂ of the transitions between bands is already over 1 at 0.3 eV, the lowest energy that is looked at, so no onset is given. A clear window, in which it stays under 1 just above the plasmon, is looked for only where the plasmon lies under 5 eV.", "At 633 nm, depending on the polarisation, the reflectance runs from 32 to 38%, a contrast of 7 points by the unrounded values.", "Between 0.5 and 5 eV, a small sphere of it in water absorbs with its most prominent peak at 3.72 eV, where its cross-section for each volume is 29 μm² per μm³ and ε is 2.5 + 6.2i for the polarisation that absorbs most. The sphere's plasmon needs ε₁ near −3.5 and a small ε₂.", "From 0.3 eV, the lowest energy that is looked at, to 0.95 eV, ε₁ is negative for one polarisation and positive for another, and that is the widest of several such stretches. But to count as hyperbolic it has to be larger in size than ε₂ in both, and no such range is 0.05 eV wide. Within that stretch it comes nearest at 0.66 eV, where ε is −34 + 59i along a and 27 + 47i perpendicular to the ab plane."]}, "run_times": {"this_property": ["r²SCAN+rVV10 single point with independent-particle optics (12 atoms, 6×6×6 k-mesh, 229 bands, k·p interpolation between the k-points): 48 s on 16 vCPUs (AMD EPYC)."]}}